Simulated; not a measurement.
{"material": "amorphous Zr₃₆Ir₂₆Cu₂₁Ta₁₇", "nominal_atomic_percent": {"Cu": 21.0, "Ir": 26.0, "Ta": 17.0, "Zr": 36.0}, "how_its_cells_were_made": "The learned potential PET-MAD-S 1.6 cooled 6 melts of about 100 atoms (starting temperature 2500 to 2800 K) at 20 to 22 K/ps, with its pressure corrected to DFT's, to 45% of their starting temperature, and then to 300 K in a few ps. VASP, in r²SCAN at one k-point, without spin, then relaxed each glass's atoms and volume at 0 K. So fast a quench leaves more disorder than a real glass has, and the composition may really crystallise or unmix.", "cell": "Number 6 of 6. One cell's values scatter about the glass's.", "atoms_in_the_cell": {"Cu": 21, "Ir": 26, "Ta": 17, "Zr": 36}, "structure": {"method": "A learned potential's quench, relaxed in r²SCAN by VASP.", "cubic_cell_side_angstrom": 12.099, "positions_angstrom": {"Cu": [[8.11, 3.87, 3.88], [9.84, 1.01, 6.0], [11.04, 9.13, 12.02], [9.95, 11.18, 1.13], [4.25, 11.56, 10.6], [4.74, 9.56, 2.54], [5.99, 7.71, 4.07], [10.92, 4.0, 9.14], [11.2, 2.16, 7.71], [3.29, 11.16, 0.76], [11.11, 6.02, 3.86], [1.83, 10.25, 11.05], [8.42, 9.8, 8.56], [1.0, 8.11, 12.08], [11.91, 0.02, 6.23], [3.08, 3.95, 2.44], [6.45, 2.9, 11.67], [4.24, 4.7, 4.46], [1.39, 2.19, 6.62], [6.14, 5.62, 2.94], [11.35, 1.83, 10.27]], "Ir": [[2.39, 11.89, 5.89], [9.94, 7.73, 9.26], [4.08, 2.81, 10.38], [1.88, 1.49, 1.76], [2.97, 6.4, 0.34], [7.94, 11.0, 6.26], [5.59, 0.44, 3.05], [5.67, 9.24, 6.07], [7.74, 4.59, 1.29], [9.13, 5.59, 5.62], [0.76, 4.75, 7.4], [11.41, 4.4, 11.77], [5.69, 2.87, 5.83], [9.99, 1.99, 3.42], [5.97, 5.9, 8.32], [9.1, 0.66, 11.38], [0.45, 3.63, 2.95], [8.86, 8.84, 1.7], [11.55, 11.49, 11.01], [6.86, 1.16, 7.65], [4.03, 6.89, 5.85], [0.94, 9.64, 6.8], [7.16, 5.26, 10.82], [6.23, 9.71, 10.52], [2.36, 7.89, 9.86], [9.99, 8.38, 4.59]], "Ta": [[0.59, 10.34, 4.29], [8.55, 6.64, 3.16], [8.31, 3.18, 6.73], [2.14, 9.05, 2.23], [0.52, 11.08, 1.43], [1.64, 5.03, 4.8], [3.02, 11.66, 3.24], [7.4, 7.57, 9.88], [4.97, 11.77, 5.62], [5.71, 3.05, 3.15], [6.23, 3.43, 8.98], [10.1, 4.25, 2.02], [3.31, 9.33, 4.97], [11.35, 8.54, 2.39], [6.03, 10.85, 8.14], [0.32, 6.03, 9.94], [1.03, 7.66, 4.48]], "Zr": [[10.41, 10.03, 6.71], [1.45, 3.09, 9.28], [8.03, 1.73, 1.58], [8.01, 7.98, 6.59], [3.07, 10.42, 8.33], [10.02, 11.28, 3.71], [8.82, 10.05, 11.13], [6.31, 11.02, 0.89], [4.8, 8.12, 8.37], [9.07, 3.3, 11.03], [0.38, 1.1, 3.98], [3.24, 2.2, 4.62], [7.6, 1.1, 4.69], [1.91, 3.79, 0.04], [1.94, 0.77, 11.2], [4.39, 1.63, 0.86], [3.71, 6.81, 2.96], [11.04, 3.65, 5.46], [8.83, 5.41, 8.48], [5.06, 4.85, 0.54], [3.58, 5.47, 9.92], [6.45, 5.47, 5.71], [11.32, 1.6, 0.91], [3.99, 1.28, 8.07], [0.73, 6.04, 1.75], [3.64, 4.27, 7.08], [7.33, 9.92, 3.81], [0.71, 0.08, 8.57], [6.64, 0.64, 10.38], [1.97, 7.21, 7.34], [11.18, 6.82, 6.8], [9.67, 6.56, 11.95], [12.07, 9.19, 9.4], [4.02, 8.84, 11.73], [6.64, 7.79, 0.97], [9.34, 0.46, 8.65]]}}, "density": {"method": "The volume that VASP's r²SCAN gave after the learned potential's quench.", "known_error": "Against 31 measured amorphous metals it was 3% high on average, and its root-mean-square error in a change was 9%.", "g_per_cm3": 11.9}, "resistivity": {"method": "Calculated by the Kubo–Greenwood formula, in r²SCAN without spin, by our plane-wave PAW DFT code, at 500 eV on a shifted 3×3×3 mesh. The formula's delta function is broadened to a half-width of 0.1 eV at 1/e of its height. The conductivity is averaged over the axes. The structure is VASP's relaxed one, with no thermal motion, so the temperature enters only by the Fermi function. Spin–orbit coupling, localisation beyond the cell, and a real sample's impurities, voids and surfaces are left out.", "known_error": "It narrowly missed our bar on 93 measured amorphous metals with under 40% of Mn, Fe and Co. It was about 10% low on average, and the root-mean-square error of the logarithm was 26% (32% among films), against 53% for one constant. By a split made afterwards, the 71 that are based on transition metals give 21% against 28%, with 83% of clearly different pairs in the right order, where our bar is 85%. All ten that measure over 300 µΩ cm came out at 0.4 to 0.7 of that. Only one of the 93 held nitrogen, and none was a boride or phosphide of an early transition metal.", "at_300_k_microohm_cm": 179.0, "at_other_broadenings_microohm_cm": {"0.05 eV": 187.0, "0.2 eV": 177.0, "0.4 eV": 171.0}, "notes_on_the_results": {"cautions": ["Among the checked alloys that were calculated at 100 to 200 µΩ cm, one constant did as well as this method (22%), so a small difference from another such alloy may not be real."]}}, "density_of_states": {"method": "Our sums over the same levels, in r²SCAN without spin, by our plane-wave PAW DFT code, each broadened by exp(−x²/s²) with s = 0.15 eV, and counting both spins.", "known_error": "It wasn't checked against measurements. A measured Sommerfeld coefficient is larger than the bare one, by the electrons' coupling to vibrations and spins.", "at_the_fermi_level_per_ev_and_atom": 0.72}, "run_times": ["r²SCAN ground state and Kubo–Greenwood sums in our DFT code (100 atoms): 377 s on 16 vCPUs (AMD EPYC)."]}